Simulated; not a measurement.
{"material": "amorphous SiO₂/largely crystalline HfO₂ with an oxide layer of 50% Li and 50% U", "family": "dipole layers between amorphous silica and largely crystalline hafnia", "design": {"dopant": "Li", "codopant": "U", "share": 50}, "added_cations_1e14_per_cm2": {"Li": 3.63, "U": 3.63}, "method": "Learned potentials made this structure. NEP89 quenched the two films, and PET-MAD relaxed them, and then, with every mass set to 25 u, melted the middle of the stack at 5000 K, held it at 3200 K for 4.5 ps, cooled it to 1400 K in 9 ps and then to 100 K, and relaxed it. r²SCAN at 500 eV (PAW, Γ point, dipole correction) then relaxed it for up to 12 steps, towards 0.12 eV/Å. Atoms tagged 0 stayed where the potentials put them, and those tagged 2 moved as one body. The undoped stacks' and crystalline oxides' values were calculated beforehand in the DFT code, with the same PAW files. A threshold shift is the vacuum step of a blank, which is the same stack with a layer of HfO₂, less this stack's.", "check_against_measurements": "This method missed its check: for six elements, differences between mean shifts were 0.32 V off, where 0.25 was allowed and predicting no change gives 0.44. That supports a large change's direction, and not its size. The other quantities are unchecked. No measured shift was compared for Li. No measured shift was compared for U.", "limits": "There is no silicon channel, gate metal or fixed charge, and the layer was put at the interface by hand. The potentials have no explicit long-range electrostatics. PET-MAD's energies favour large dipoles more than r²SCAN's do, so it probably exaggerates differences between layers. The slab's free faces can set its gap. The melt's height is fixed by an assumed volume for each oxide, which the added thickness mostly repeats.", "note": "This is one small glass. Its step scatters from glass to glass by 0.6 to 1.2 V, depending on the layer, so only the mean of many is a prediction. A state's shares are as the DFT code divides it among the atoms, and another division would give other shares.", "zero_of_the_shifts": "The blank only adds HfO₂ to HfO₂, which should shift nothing, yet its vacuum step lies 0.26 ± 0.05 V from that of the stack with no layer, for an unknown cause. So the zero of these shifts is unsure by about that much, and those from the blank were mostly more negative than the measured ones.", "threshold_shift_of_all_cells_V": {"mean": -0.603, "standard_error": 0.077, "cells": 122, "mean_from_the_stack_with_no_layer": -0.338}, "r2SCAN": {"vacuum_step_hafnia_less_silica_eV": -0.183, "slab_gap_eV": 1.158, "highest_filled_state_shares": {"O": 0.95, "Si": 0.0, "Hf": 0.05, "U": 0.0, "Li": 0.0}, "lowest_empty_state_shares": {"O": 0.09, "Si": 0.0, "Hf": 0.0, "U": 0.91, "Li": 0.0}, "threshold_shift_V": -1.376, "largest_force_left_eV_per_angstrom": 0.085, "dopants": {"Li": {"effective_coordination_number": 3.18, "oxygen_bond_angstrom": 1.964, "share_of_its_oxygens_on_Si": 0.42, "share_of_its_oxygens_on_Hf": 0.58}, "U": {"effective_coordination_number": 4.33, "oxygen_bond_angstrom": 2.008, "share_of_its_oxygens_on_Si": 0.14, "share_of_its_oxygens_on_Hf": 0.71}}, "Si_O_Si_bridges": 43, "oxygens_on_one_Si": 10, "O_O_bonds": 0}, "structure_from_the_learned_potentials": {"cell_angstrom": [10.5, 10.5, 29.0], "elements": "O O Si O O O O Si Si O O Si O O O Si O O Si Si Si O O Si O O O Si O O Si Si O O O O O Si Si O O O Si Si O O Si O O Si O O O O O O O O O Si O Si Si O O O O Si Si O O Si O Hf O Hf O Hf Hf O O Hf Hf O O O O Hf O O O O O O O Hf O Hf O Hf O Hf O O Hf O O Hf O O O Hf O Hf O O O O O Hf O O O Hf O O O O Hf Hf O Hf Hf Hf O O O Hf O O O O O Hf O U Li O O O O O U Li Li O U O O O O O Li O O U", "tags": "0111010001010011100100100000110011000100101011101110101000011010111101111122111211212222112221121111121221112222222211111211121212211212222112221111111111111111111111", "positions_angstrom": [[2.293, 9.936, 7.207], [7.724, 0.688, 10.083], [5.249, 7.78, 12.184], [2.818, 5.348, 10.742], [10.026, 10.475, 7.412], [4.325, 6.727, 15.796], [7.614, 9.796, 6.103], [3.198, 8.731, 6.613], [0.568, 2.601, 8.68], [3.22, 1.12, 12.226], [9.346, 1.275, 5.315], [4.336, 1.642, 11.206], [1.461, 1.271, 8.688], [9.196, 4.045, 5.447], [6.946, 4.883, 12.737], [7.007, 6.804, 9.59], [6.48, 1.698, 19.245], [6.15, 9.936, 8.259], [1.002, 10.329, 8.107], [8.142, 4.69, 11.654], [3.392, 6.002, 7.489], [3.493, 7.612, 7.765], [9.598, 5.087, 12.239], [0.441, 7.893, 5.812], [5.853, 1.203, 6.297], [0.282, 7.858, 7.454], [1.754, 5.787, 7.555], [6.083, 5.442, 6.754], [8.25, 7.905, 9.288], [4.939, 0.387, 10.346], [0.398, 6.431, 8.264], [9.341, 2.633, 6.236], [7.719, 5.558, 10.346], [3.77, 2.871, 10.326], [2.081, 8.043, 5.54], [0.166, 2.857, 7.138], [4.703, 9.292, 6.131], [3.004, 4.138, 9.711], [6.062, 10.117, 6.642], [10.09, 9.16, 5.231], [5.326, 0.708, 14.155], [6.029, 2.026, 8.758], [2.711, 6.019, 12.194], [9.2, 10.286, 6.007], [0.417, 9.452, 9.447], [1.479, 3.764, 9.297], [9.027, 10.175, 12.416], [9.614, 5.577, 7.669], [9.687, 0.989, 11.735], [6.49, 1.392, 13.214], [9.731, 2.4, 9.506], [6.267, 6.156, 8.197], [4.253, 6.492, 12.538], [4.55, 5.86, 6.288], [7.869, 10.221, 17.988], [10.116, 6.56, 5.301], [7.469, 5.895, 5.981], [5.995, 3.833, 6.758], [8.076, 2.392, 7.216], [6.244, 0.57, 9.411], [1.54, 7.147, 12.26], [9.087, 5.544, 6.092], [8.789, 1.816, 10.641], [3.85, 4.76, 8.459], [9.334, 8.886, 11.426], [7.496, 4.931, 15.304], [5.924, 7.495, 10.665], [9.741, 8.347, 9.924], [6.465, 2.39, 7.24], [8.093, 3.101, 11.282], [0.116, 6.917, 9.783], [6.665, 4.158, 14.162], [6.51, 4.276, 20.124], [7.734, 8.617, 14.689], [4.694, 0.305, 21.759], [8.186, 1.567, 23.338], [1.038, 7.602, 15.1], [0.982, 2.923, 19.709], [2.406, 2.25, 16.882], [6.432, 2.718, 23.767], [7.113, 2.424, 16.694], [6.814, 8.505, 18.51], [9.932, 4.152, 22.236], [10.039, 1.492, 19.64], [4.693, 5.555, 21.754], [9.939, 0.276, 23.712], [1.183, 0.31, 21.755], [4.688, 6.814, 23.336], [5.16, 9.878, 17.595], [1.943, 1.343, 18.74], [9.942, 7.968, 23.765], [8.189, 8.283, 21.952], [4.691, 8.282, 21.947], [2.397, 6.745, 17.782], [0.002, 5.236, 15.37], [4.687, 1.567, 23.338], [4.661, 4.721, 18.315], [4.902, 3.095, 19.46], [7.449, 0.163, 12.707], [0.172, 6.132, 13.55], [9.416, 9.668, 13.896], [1.184, 1.567, 23.337], [5.05, 7.431, 18.431], [1.183, 3.034, 21.946], [1.185, 6.818, 23.332], [2.806, 9.249, 19.834], [9.75, 9.535, 20.138], [8.194, 0.584, 19.749], [6.443, 0.276, 23.71], [4.686, 3.029, 21.944], [2.935, 5.525, 23.698], [9.939, 9.404, 22.239], [8.182, 5.56, 21.755], [2.934, 4.148, 22.233], [8.183, 3.033, 21.948], [1.178, 5.558, 21.752], [4.283, 2.162, 17.7], [2.963, 3.545, 20.124], [6.988, 7.444, 16.352], [8.785, 6.208, 16.207], [7.192, 5.209, 17.731], [2.936, 7.965, 23.764], [7.94, 7.175, 19.355], [3.225, 8.52, 17.931], [9.919, 4.2, 20.139], [6.437, 5.525, 23.711], [1.187, 9.159, 17.837], [6.436, 7.966, 23.769], [1.251, 5.341, 16.982], [6.442, 9.4, 22.241], [8.194, 0.309, 21.757], [1.013, 10.218, 19.521], [8.289, 5.292, 19.526], [6.435, 4.152, 22.238], [0.686, 0.705, 16.172], [9.934, 2.719, 23.765], [2.936, 0.276, 23.706], [8.188, 6.815, 23.34], [2.935, 2.716, 23.763], [7.06, 10.241, 15.565], [9.821, 5.719, 17.854], [1.188, 8.284, 21.942], [9.933, 5.526, 23.708], [2.939, 9.4, 22.238], [4.135, 8.988, 12.38], [0.601, 9.358, 15.713], [3.956, 5.712, 14.288], [6.673, 9.544, 20.153], [2.632, 4.112, 16.139], [9.302, 8.349, 16.268], [2.239, 5.058, 13.411], [1.661, 9.856, 13.633], [6.18, 0.932, 17.024], [4.703, 6.2, 19.914], [2.035, 8.901, 11.891], [5.145, 4.316, 14.694], [3.457, 10.422, 13.988], [2.958, 1.651, 15.036], [7.186, 2.598, 14.019], [8.956, 6.961, 14.195], [6.374, 8.003, 13.325], [2.998, 9.45, 15.949], [3.203, 3.53, 14.398], [0.987, 3.546, 17.852], [5.647, 2.131, 12.036], [5.535, 5.735, 16.777]]}, "structure_after_r2SCAN": {"cell_angstrom": [10.5, 10.5, 29.0], "elements": "O O Si O O O O Si Si O O Si O O O Si O O Si Si Si O O Si O O O Si O O Si Si O O O O O Si Si O O O Si Si O O Si O O Si O O O O O O O O O Si O Si Si O O O O Si Si O O Si O Hf O Hf O Hf Hf O O Hf Hf O O O O Hf O O O O O O O Hf O Hf O Hf O Hf O O Hf O O Hf O O O Hf O Hf O O O O O Hf O O O Hf O O O O Hf Hf O Hf Hf Hf O O O Hf O O O O O Hf O U Li O O O O O U Li Li O U O O O O O Li O O U", "tags": "0111010001010011100100100000110011000100101011101110101000011010111101111122111211212222112221121111121221112222222211111211121212211212222112221111111111111111111111", "positions_angstrom": [[2.293, 9.936, 7.207], [7.749, 0.639, 10.039], [5.311, 7.656, 12.152], [2.893, 5.276, 10.749], [10.026, 10.475, 7.412], [4.462, 6.434, 15.858], [7.614, 9.796, 6.103], [3.198, 8.731, 6.613], [0.568, 2.601, 8.68], [3.21, 0.985, 12.206], [9.346, 1.275, 5.315], [4.322, 1.572, 11.21], [1.461, 1.271, 8.688], [9.196, 4.045, 5.447], [7.031, 4.776, 12.754], [7.048, 6.752, 9.578], [6.588, 1.157, 19.203], [6.15, 9.936, 8.259], [1.002, 10.329, 8.107], [8.189, 4.599, 11.627], [3.392, 6.002, 7.489], [3.493, 7.612, 7.765], [9.679, 4.914, 12.179], [0.441, 7.893, 5.812], [5.853, 1.203, 6.297], [0.282, 7.858, 7.454], [1.754, 5.787, 7.555], [6.083, 5.442, 6.754], [8.269, 7.862, 9.25], [4.957, 0.352, 10.332], [0.398, 6.431, 8.264], [9.341, 2.633, 6.236], [7.763, 5.512, 10.344], [3.757, 2.796, 10.316], [2.081, 8.043, 5.54], [0.166, 2.857, 7.138], [4.703, 9.292, 6.131], [3.026, 4.087, 9.7], [6.062, 10.117, 6.642], [10.09, 9.16, 5.231], [5.353, 0.614, 14.222], [6.029, 2.026, 8.758], [2.793, 5.88, 12.222], [9.2, 10.286, 6.007], [0.416, 9.439, 9.434], [1.492, 3.76, 9.284], [8.977, 10.061, 12.432], [9.614, 5.577, 7.669], [9.646, 0.901, 11.787], [6.479, 1.246, 13.207], [9.768, 2.344, 9.543], [6.267, 6.156, 8.197], [4.328, 6.378, 12.548], [4.55, 5.86, 6.288], [7.974, 9.716, 17.952], [10.116, 6.56, 5.301], [7.469, 5.895, 5.981], [5.995, 3.833, 6.758], [8.076, 2.392, 7.216], [6.256, 0.566, 9.405], [1.591, 6.966, 12.28], [9.087, 5.544, 6.092], [8.806, 1.738, 10.656], [3.85, 4.76, 8.459], [9.323, 8.82, 11.399], [7.655, 4.615, 15.304], [5.951, 7.424, 10.633], [9.743, 8.323, 9.903], [6.465, 2.39, 7.24], [8.062, 3.025, 11.228], [0.137, 6.905, 9.783], [6.789, 3.948, 14.133], [6.675, 3.702, 20.092], [7.805, 8.23, 14.689], [4.843, -0.291, 21.735], [8.335, 0.971, 23.314], [1.155, 7.4, 14.974], [1.108, 2.391, 19.703], [2.524, 1.85, 16.894], [6.581, 2.122, 23.743], [7.18, 1.941, 16.643], [6.926, 7.999, 18.5], [10.082, 3.557, 22.212], [10.188, 0.934, 19.627], [4.843, 4.959, 21.729], [10.088, -0.32, 23.688], [1.332, -0.286, 21.73], [4.837, 6.218, 23.311], [5.26, 9.339, 17.611], [2.073, 0.843, 18.705], [10.091, 7.372, 23.741], [8.339, 7.687, 21.928], [4.84, 7.686, 21.922], [2.521, 6.315, 17.769], [0.18, 4.998, 15.388], [4.836, 0.971, 23.314], [4.812, 4.251, 18.339], [5.039, 2.586, 19.462], [7.394, 0.027, 12.632], [0.273, 5.884, 13.553], [9.371, 9.469, 13.885], [1.333, 0.972, 23.313], [5.165, 6.906, 18.443], [1.332, 2.438, 21.921], [1.335, 6.222, 23.308], [2.949, 8.703, 19.76], [9.898, 8.979, 20.078], [8.352, 0.021, 19.74], [6.592, -0.319, 23.686], [4.835, 2.433, 21.919], [3.085, 4.929, 23.673], [10.088, 8.809, 22.214], [8.331, 4.964, 21.73], [3.084, 3.552, 22.209], [8.333, 2.438, 21.923], [1.327, 4.962, 21.728], [4.402, 1.708, 17.663], [3.104, 3.011, 20.097], [7.115, 7.06, 16.373], [8.916, 5.852, 16.27], [7.291, 4.751, 17.704], [3.086, 7.369, 23.739], [8.069, 6.655, 19.308], [3.384, 8.088, 17.867], [10.032, 3.635, 20.106], [6.586, 4.929, 23.687], [1.382, 8.767, 17.717], [6.586, 7.371, 23.744], [1.372, 4.906, 17.035], [6.591, 8.804, 22.217], [8.343, -0.286, 21.732], [1.156, 9.699, 19.491], [8.412, 4.768, 19.519], [6.584, 3.556, 22.213], [0.707, 0.389, 16.194], [10.083, 2.123, 23.741], [3.086, -0.32, 23.681], [8.337, 6.219, 23.315], [3.084, 2.121, 23.739], [7.081, 9.852, 15.499], [9.937, 5.227, 17.876], [1.338, 7.689, 21.917], [10.082, 4.93, 23.683], [3.089, 8.805, 22.214], [4.217, 8.874, 12.338], [0.666, 9.088, 15.654], [4.151, 5.53, 14.254], [6.828, 9.016, 20.143], [2.808, 3.749, 16.211], [9.458, 7.987, 16.276], [2.373, 4.877, 13.42], [1.693, 9.664, 13.576], [6.276, 0.446, 17.046], [4.736, 5.715, 19.936], [2.038, 8.723, 11.863], [5.266, 4.085, 14.678], [3.495, 10.256, 13.943], [2.899, 1.425, 14.955], [7.308, 2.405, 13.936], [9.058, 6.65, 14.202], [6.464, 7.806, 13.271], [3.13, 9.265, 15.808], [3.27, 3.328, 14.418], [1.124, 3.082, 17.863], [5.606, 2.047, 12.084], [5.608, 5.314, 16.813]]}, "run_times": ["melt and quench of 2 cells with the learned potential PET-MAD, 64 runs (166 atoms): 2,204 to 5,526 s each on 4 vCPUs (AMD EPYC, Intel Xeon).", "r²SCAN relaxation, 127 runs (166 atoms): 460 to 5,782 s each on 16 vCPUs (AMD EPYC, Intel Xeon).", "HSE06 single point, 4 runs (166 atoms): 668 to 1,312 s each on 16 vCPUs (AMD EPYC, Intel Xeon)."]}